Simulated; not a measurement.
{"formula": "Fr2CrBr4", "space_group": "I4/mmm", "property": "electric field gradients and quadrupole couplings", "method": {"name": "r²SCAN+U+rVV10 (U = 1 eV on Cr)", "program": "dft", "known_error": "In our tests on 74 crystals, none a known magnet or with a U, 83 quadrupole couplings lay typically 10% from the measured ones, but small ones can be far off, and in four salts with nearly degenerate d orbitals Fe's Mössbauer splittings were mostly 1.6 to 3 times too large."}, "notes": ["The gradients are for atoms at rest. Vzz is the tensor's principal value of largest size. A coupling is the size of eQVzz/h, for the isotope's tabulated quadrupole moment Q (Stone, IAEA, INDC(NDS)-0833, 2021). A site's number counts its element's sites in the structure's order.", "We haven't compared a gradient at Fr with measurement, so the known error doesn't cover it.", "The gradients are those of the magnetic state, whose order, uneven filling of the orbitals or slight distortion can give a site a gradient or an asymmetry that the structure's symmetry forbids. Where it makes a site's atoms differ, the largest is given. An NQR line leaves out the hyperfine field of that order, which would split it.", "The values leave out spin–orbit coupling.", "The remaining notes are on the crystal's structure and ground state.", "Rough estimates, from structures that learned potentials relaxed, put some other structures of this formula higher, and DFT didn't calculate them.", "Nearly all the compounds of Fr from which the hull is built are copies of like elements' compounds, so a missing competing phase is likelier than usual.", "r²SCAN+U+rVV10 can choose the wrong magnetic order, or give one to a crystal that really has none."], "caution": "Some of these results are doubtful; see the notes after them.", "structure": {"cell": {"a": 5.418, "c": 17.544}, "sites": [["Fr", "4e", 0, 0, 0.3573], ["Cr", "2a", 0, 0, 0], ["Br", "4c", 0, 0.5, 0], ["Br", "4e", 0, 0, 0.1475]], "relaxed_in": "r²SCAN+U+rVV10 (U = 1 eV on Cr)", "starting_structure": "a guess, made by putting other elements into another crystal's structure, with its cell estimated from like compounds, by learned potentials and a fit to DFT's volumes"}, "values": {"sites": {"Fr": {"Vzz_1e21_V_per_m2": 0.67, "asymmetry": 0.0}, "Cr": {"Vzz_1e21_V_per_m2": 4.31, "asymmetry": 0.0, "isotope": "53Cr", "quadrupole_coupling_size_MHz": 15.6, "highest_NQR_line_MHz": 7.82}, "Br1": {"Vzz_1e21_V_per_m2": 24.3, "asymmetry": 0.1, "Vzz_axis": "at right angles to c (towards a neighbouring Cr)", "isotope": "79Br", "quadrupole_coupling_size_MHz": 181, "highest_NQR_line_MHz": 90.7}, "Br2": {"Vzz_1e21_V_per_m2": 17.4, "asymmetry": 0.0, "Vzz_axis": "along c (towards a neighbouring Cr)", "isotope": "79Br", "quadrupole_coupling_size_MHz": 130, "highest_NQR_line_MHz": 65.0}}}, "ground_state": {"method": "r²SCAN+U+rVV10", "program": "dft", "energy_above_hull_meV_per_atom": 17, "magnetic_order": "ferromagnetic", "kind_of_order_is_decided_in_this_method": false}, "notes_on_the_results": {"notes": ["By Löwdin's projections, Br1's p orbital along the axis of Vzz holds 1.74 electrons, and the two across it 1.94 each on average; Br2's p orbital along the axis of Vzz holds 1.78 electrons, and the two across it 1.94 each on average. These counts move charge from anions to cations, so they compare only between sites with like neighbours, and to about 0.03 electron. In our tests an imbalance of under 0.2 electron followed the gradient poorly.", "At Fr and Cr, a coarser mesh of k-points may change the gradient by up to a quarter, or by 0.04 × 10²¹ V/m² where it is small.", "The remaining notes are on the crystal's structure and ground state.", "The magnetic order is undecided, since the lowest states are too close to rank with confidence.", "The Cr ions lie on a symmetry axis and, by a rough count from the net moment, may have their d level partly filled, and no run started from a Jahn–Teller distortion that alternates from ion to ion. So r²SCAN+U+rVV10 could have missed a gap that needs such a distortion, or an order of the orbitals or charges.", "The electrons with a U may settle in several states, and this is the lowest that a search found in this cell.", "The crystal comes out as a metal with its U, which suits insulators: a U favours moments, and an order of charges or orbitals that would open a gap can be missed."]}, "run_times": {"this_property": ["r²SCAN+U+rVV10 single point with electric field gradients, 2 runs (7 atoms, spin-polarised): 25 s (800 k-points) and 1.8 min (1,728 k-points) on 16 vCPUs.", "r²SCAN+U+rVV10 single point (7 atoms, 392 k-points, spin-polarised): 11 s on 16 vCPUs (AMD EPYC).", "Together these used 38 vCPU-minutes."]}}